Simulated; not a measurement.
{"fragment": "Ti(N(CH3)2)", "formula": "TiC2H6N", "face": "TiSi(210)", "about": "Part of a network of reactions for the thermal atomic layer deposition of TiSi on itself. The slab was cut from the crystal at rev-vdW-DF2's lattice (a = 6.520, b = 3.632, c = 4.994 Å), and is 8.2 Å thick, with its lowest 56% of atoms held and Si outermost. In rev-vdW-DF2 it had the lowest surface energy of 38 endings of 9 low-index faces that aren't polar, each in its smallest cell, at chemical potentials midway between those of the film's equilibria with its two neighbouring solids. In rev-vdW-DF2's tests of this slab with Cl, CO and an adatom, a finer k-mesh than the energies' moved an energy of adsorption by up to 0.005 eV (0.3%), a wider cell (where the site was the same) by 0.006 eV (0.4%), and more held layers by 0.03 eV (1.6%), where the percentages are of those energies' mean size.", "method": "Plane-wave PAW DFT. rev-vdW-DF2 made the structures and vibrations, from starts that learned potentials proposed, and r²SCAN+rVV10, optB88-vdW and RPBE are single points on those structures. optB88-vdW is close kin to rev-vdW-DF2, so their agreement shows little, and RPBE has no dispersion, so it binds large fragments too weakly. A star marks what is adsorbed. Each fragment is alone in its cell on a clean face, where a film that grows is crowded and rough. Energies are electronic, with no zero-point energy unless they say so. The slab is Ti32Si32, with its lowest 36 atoms held, in a cell of 0.97 nm² by 25 Å, with a dipole correction. Its k-mesh is 2×2 shifted for structures and 3×3 shifted for energies, which are extrapolated from a Gaussian smearing of 0.2 eV. Each energy had a search for lower electronic states. rev-vdW-DF2's also tested for a magnet, and the other methods have spin only where it found one. Free molecules and solids were relaxed in rev-vdW-DF2 too, in cells and meshes of their own, and each method has one cutoff for them and the slab. Atoms count as bonded within 1.22 times the sum of their covalent radii plus 0.1 Å, and hollows of different stacking aren't told apart. Wavenumbers are with the slab held still, so by the reduced mass the stretch of a bond to one of its atoms is too low, by up to about half where that atom is much the lighter.", "search": "The learned potential PET-MAD relaxed 112 starts, which were made by docking it at random sites. It then tried 64 changes to the lowest. Another learned potential relaxed 144 more starts. DFT relaxed 5 of the proposed structures.", "known_errors": ["Against 9 binding energies of H, O and small molecules on Ru, Rh and Ir, derived from measurements, the mean absolute error was 0.33 eV (29% of the mean size) in rev-vdW-DF2, 0.49 (43%) in r²SCAN+rVV10, 0.33 (29%) in optB88-vdW and 0.29 (25%) in RPBE. In rev-vdW-DF2, all of them were too strong. RPBE's error is mostly that of NH₃ and two alkanes, which it binds too weakly or not at all. In rev-vdW-DF2, 7 differences between them of over 0.2 eV (0.61 on average) were 25% off, and 100% had the right sign. So rev-vdW-DF2 missed our pass mark (0.2 eV and 25%, with differences under 50% off and 85% right in sign). Trends between faces are barely tested. No measured case had a halogen, a precursor or a large ligand, or was on Mo or a compound.", "In all 26 whole reactions that were checked against tabulated enthalpies (of metal halides, carbonyls and RuO₄), all four methods put the way from the gaseous precursor to the film too far uphill, by a mean 1.6 to 1.9 eV a molecule (47% to 57% of the mean size). Their spread doesn't show this error, and how it's shared among the steps is unknown.", "A random 75 early fragments were searched again, about three times as hard and from another seed. In rev-vdW-DF2 that found a state over 0.1 eV lower (3% of a mean formation energy) in 6 of them, by at most 0.8 eV. The larger ones among them had had about 50 to 65 starts on PET-MAD, where later ones have 112."], "formation_energy_eV": {"reaction": "Ti(solid) + 2 CH4(g) + NH3(g) → Ti(N(CH3)2)* + 2.5 H2(g)", "rev-vdW-DF2": 1.28, "r²SCAN+rVV10": 1.37, "optB88-vdW": 1.18, "RPBE": 2.35, "range": "1.17 eV, 76% of their mean size (0.19 eV without RPBE)", "signs": "agree"}, "in_rev-vdW-DF2": {"bonded": "Ti to 3 Si and 2 Ti; N to 1 Ti", "bonds_to_the_slab_Å": {"Ti1–Ti(s)": [2.48, 2.77], "Ti1–Si(s)": [2.73, 2.73, 2.85], "N6–Ti(s)": [2.17]}, "own_bonds_Å": {"Ti1–N6": 2.06, "C2–N6": 1.47, "N6–C7": 1.47}, "bader_charge_e": 0.44, "bader_charges_e": {"Ti1": 1.05, "C2": 0.3, "N6": -1.17, "C7": 0.27}, "work_function_eV": {"clean": 4.59, "with_it": 3.6}, "d_band_centre_of_the_bonded_atoms_when_clean_eV": 1.05, "moment_of_the_cell_μB": 1.08, "largest_move_of_a_slab_atom_Å": 0.23, "wavenumbers_cm-1": "67 78 89 107 166 198 209 215 246 273 386 493 889 1015 1054 1092 1103 1194 1377 1401 1412 1426 1434 1445 2857 2867 2905 2916 2953 3014", "poses_and_their_eV_above_it_on_the_structures_mesh": [["Ti to 3 Si and 2 Ti; N to 1 Ti", 0.0], ["Ti to 2 Si and 3 Ti; N to 1 Ti", 0.03], ["Ti to 2 Si and 3 Ti; N to 1 Ti", 0.2]], "structure_Å": "Ti1 0.00 0.00 1.34; C2 2.57 -0.97 2.78; H3 3.66 -0.79 2.90; H4 2.12 -0.97 3.80; H5 2.43 -1.97 2.34; N6 1.97 0.07 1.94; C7 2.17 1.37 2.59; H8 1.82 1.35 3.64; H9 1.62 2.17 2.05; H10 3.24 1.66 2.59; Si(s) 0.66 1.64 -0.75; Ti(s) -0.91 -0.45 -0.92; Ti(s) 2.31 -0.21 -0.19; Si(s) 0.65 -2.31 0.05; Si(s) -1.54 2.08 0.13"}, "run_times": ["a search for a fragment's poses with the learned potential PET-MAD (74 atoms): 481 s on 16 vCPUs (AMD EPYC).", "relaxations with a learned potential, and not DFT (74 atoms): 31 s on one shared H100.", "rev-vdW-DF2 relaxation of a slab, 6 runs (64 to 74 atoms): 52 to 366 s each on 16 vCPUs (AMD EPYC, Intel Xeon).", "rev-vdW-DF2 single point on a slab, with a search for lower electronic states, 4 runs (64 to 74 atoms): 60 to 436 s each on 16 vCPUs (AMD EPYC, Intel Xeon).", "r²SCAN+rVV10 single point on a slab, with a search for lower electronic states, 2 runs (64 to 74 atoms): 295 to 346 s each on 16 vCPUs (AMD EPYC, Intel Xeon).", "optB88-vdW single point on a slab, with a search for lower electronic states, 2 runs (64 to 74 atoms): 72 to 226 s each on 16 vCPUs (AMD EPYC, Intel Xeon).", "RPBE single point on a slab, with a search for lower electronic states, 2 runs (64 to 74 atoms): 32 to 320 s each on 16 vCPUs (AMD EPYC, Intel Xeon).", "rev-vdW-DF2 force constants of an adsorbate by finite differences in the DFT code, 2 runs (74 atoms): 379 to 584 s each on 16 vCPUs (AMD EPYC, Intel Xeon)."]}